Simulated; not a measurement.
{"formula": "AgPdAs2O7", "space_group": "C2", "property": "effective masses", "method": {"name": "r²SCAN without spin–orbit coupling or phonons, as the bare bands' conductivity masses, averaged over each edge's carriers at 300 K", "program": "The DFT code and BoltzTraP2 26.3.1", "known_error": "We have no test on magnets or on bands as narrow as its holes', whose masses depend strongly on the functional, and whose real carriers often hop as small polarons."}, "notes": ["A carrier's mass is the harmonic mean over directions.", "The distance to the next band is the least at one k-point, among the states within 0.1 eV of the edge.", "The moments are held in their order, which a real crystal may have lost at 300 K. Another order, even of nearly the same energy, can halve or double a heavy mass.", "The remaining notes are on the crystal's structure and ground state.", "r²SCAN can choose the wrong magnetic order, or give one to a crystal that really has none."], "caution": "Some of these results are doubtful; see the notes after them.", "values": {"electron_mass_mₑ": 2.4, "electron_masses_by_direction_mₑ": {"at 23° from [101]": 1.4, "along b": 2.2, "at 2° from [10−1]": 7.5}, "electron_density_of_states_mass_mₑ": 4.9, "effective_density_of_conduction_states_at_300_K_per_cm3": 2.8e+20, "distance_to_the_next_conduction_band_of_its_spin_eV": 0.39, "hole_mass_mₑ": 4.2, "hole_masses_by_direction_mₑ": {"along b": 2.2, "at 19° from the normal to the ab plane": 5.8, "at 19° from a": 12}, "hole_density_of_states_mass_mₑ": 6.4, "effective_density_of_valence_states_at_300_K_per_cm3": 4e+20, "distance_to_the_next_valence_band_of_its_spin_eV": 0.14}, "structure": {"cell": {"a": 6.909, "b": 8.795, "c": 4.739, "beta": 98.82}, "sites": [["Ag", "2a", 0, 0, 0], ["Pd", "2a", 0, 0.6092, 0], ["As", "4c", 0.222, 0.272, 0.417], ["O", "2b", 0, 0.1992, 0.5], ["O", "4c", 0.1263, 0.7872, 0.2697], ["O", "4c", 0.1935, 0.4344, 0.2375], ["O", "4c", 0.2256, 0.6163, 0.7777]], "relaxed_in": "r²SCAN", "starting_structure": "a calculated one from the Open Quantum Materials Database"}, "ground_state": {"method": "r²SCAN", "program": "dft", "energy_above_hull_meV_per_atom": 60, "magnetic_order": "antiferromagnetic"}, "notes_on_the_results": {"notes": ["The gap of these bands, 0.47 eV, is well under HSE06's, 1.38, but HSE06 can overstate the gaps of such compounds, so either may be the nearer.", "The real crystal may be a metal, without these band edges.", "The magnetic cell is twice as large as the crystal's primitive cell. That folds the bands, so the next band can be the same one, brought from another wavevector.", "The remaining notes are on the crystal's structure and ground state.", "Without a U, the gap in r²SCAN of a compound with moments on an open d shell can be several times too narrow."]}, "run_times": {"this_property": ["r²SCAN single point with band energies, 5 runs (22 atoms, 360 k-points, spin-polarised): from 96 s (bands at 59 k-points) to 2.6 min (bands at 320 k-points) on 16 vCPUs (AMD EPYC), summing to 11 min.", "BoltzTraP2, band interpolation and Boltzmann transport (22 atoms, 10 bands, 576 irreducible k-points): 12 s on 4 vCPUs (AMD EPYC).", "Together these used 2.9 vCPU-hours."]}}